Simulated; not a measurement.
{"material": "amorphous SiO₂/largely crystalline HfO₂ with an oxide layer of 75% Ti and 25% Yb", "family": "dipole layers between amorphous silica and largely crystalline hafnia", "design": {"dopant": "Ti", "codopant": "Yb", "share": 25}, "added_cations_1e14_per_cm2": {"Ti": 5.44, "Yb": 1.81}, "method": "Learned potentials made this structure. NEP89 quenched the two films, and PET-MAD relaxed them, and then, with every mass set to 25 u, melted the middle of the stack at 5000 K, held it at 3200 K for 4.5 ps, cooled it to 1400 K in 9 ps and then to 100 K, and relaxed it. r²SCAN in VASP at 420 eV (PAW, Γ point, dipole correction) then relaxed it for up to 12 steps, towards 0.12 eV/Å. Atoms tagged 0 stayed where the potentials put them, and those tagged 2 moved as one body. A threshold shift is the vacuum step of a blank, which is the same stack with a layer of HfO₂, less this stack's. The learned potential is poor for open 4f shells, so it melted Lu in place of Yb, and only the DFT relaxation tells the two apart. There Yb is trivalent, with its 4f electrons held in the core, so their levels are left out of the gap. Our DFT code has no PAW file of Eu, Gd or Yb with 4f in the core, so VASP calculated these cells. The undoped ones are our DFT code's.", "check_against_measurements": "This method missed its check: for six elements, differences between mean shifts were 0.32 V off, where 0.25 was allowed and predicting no change gives 0.44. That supports a large change's direction, and not its size. The other quantities are unchecked. Measured with Ti alone, in other stacks: about +0.25 V for 1 nm of its oxide (Maeng et al., Applied Physics Letters 96, 082905, 2010). No measured shift was compared for Yb.", "limits": "There is no silicon channel, gate metal or fixed charge, and the layer was put at the interface by hand. The potentials have no explicit long-range electrostatics. PET-MAD's energies favour large dipoles more than r²SCAN's do, so it probably exaggerates differences between layers. The slab's free faces can set its gap. The melt's height is fixed by an assumed volume for each oxide, which the added thickness mostly repeats.", "note": "This is one small glass. Its step scatters from glass to glass by 0.6 to 1.2 V, depending on the layer, so only the mean of many is a prediction. A state's shares are of its weight inside VASP's PAW spheres, and another division would give other shares.", "zero_of_the_shifts": "The blank only adds HfO₂ to HfO₂, which should shift nothing, yet its vacuum step lies 0.26 ± 0.05 V from that of the stack with no layer, for an unknown cause. So the zero of these shifts is unsure by about that much, and those from the blank were mostly more negative than the measured ones. This layer's mean shift is negative from the blank and positive from the stack with no layer, so the calculation doesn't show which way it moves a threshold.", "threshold_shift_of_all_cells_V": {"mean": -0.087, "standard_error": 0.07, "cells": 126, "mean_from_the_stack_with_no_layer": 0.182}, "r2SCAN": {"vacuum_step_hafnia_less_silica_eV": -1.917, "slab_gap_eV": 2.746, "highest_filled_state_shares": {"Si": 0.0, "O": 0.89, "Hf": 0.09, "Ti": 0.01, "Yb": 0.01}, "lowest_empty_state_shares": {"Si": 0.0, "O": 0.08, "Hf": 0.01, "Ti": 0.9, "Yb": 0.0}, "threshold_shift_V": 0.438, "largest_force_left_eV_per_angstrom": 0.079, "dopants": {"Ti": {"effective_coordination_number": 5.11, "oxygen_bond_angstrom": 1.927, "share_of_its_oxygens_on_Si": 0.33, "share_of_its_oxygens_on_Hf": 0.54}, "Yb": {"effective_coordination_number": 5.06, "oxygen_bond_angstrom": 2.189, "share_of_its_oxygens_on_Si": 0.83, "share_of_its_oxygens_on_Hf": 0.17}}, "Si_O_Si_bridges": 39, "oxygens_on_one_Si": 18, "O_O_bonds": 0}, "structure_from_the_learned_potentials": {"cell_angstrom": [10.5, 10.5, 29.0], "elements": "Si O Si O O O O O O Si O O Si O O O Si O O O Si O O O Si O O O O O Si O Si Si Si Si Si Si O O O O O Si Si O O O Si O O Si O Si Si O O Si O Si O O O O Si O O O O O Si O O Hf O O O O O O O O Hf Hf O Hf O O Hf O O O O O O O O O Hf Hf Hf Hf Hf Hf Hf O Hf O O O O O Hf Hf Hf Hf O O O Hf O O O Hf O O O Hf O O O O O Hf Hf O O O O Hf O Hf O O O O O O O Ti Ti O O O O Yb O Yb O O Ti Ti Ti O O O Ti", "tags": "00101001100001000111111100000101000011100011011011010110011001000110111021122122111211212121211222121211122111121121221122221122221212211212122111111111111111111111111", "positions_angstrom": [[4.132, 8.754, 5.919], [2.688, 8.373, 5.217], [3.553, 0.351, 13.359], [7.721, 10.191, 6.28], [0.558, 6.918, 18.736], [3.812, 10.216, 6.527], [1.936, 1.716, 6.037], [4.297, 2.855, 10.197], [6.46, 3.108, 14.242], [5.612, 3.394, 6.631], [0.353, 2.418, 8.127], [10.269, 0.332, 6.633], [8.254, 7.881, 8.454], [9.301, 2.743, 10.314], [8.756, 3.938, 7.889], [3.432, 5.638, 8.337], [9.342, 2.672, 8.72], [2.065, 1.665, 10.624], [2.436, 6.807, 12.439], [6.772, 3.073, 10.67], [4.136, 9.056, 10.749], [5.67, 5.403, 10.075], [7.345, 10.254, 14.548], [1.558, 6.146, 10.017], [0.407, 1.832, 6.589], [3.043, 1.366, 8.306], [9.001, 9.326, 8.437], [4.945, 4.82, 6.207], [0.233, 7.231, 5.538], [0.042, 5.721, 12.146], [9.237, 6.753, 5.977], [3.175, 8.147, 9.81], [8.638, 3.799, 6.262], [2.546, 6.866, 8.962], [3.883, 5.871, 6.782], [1.753, 7.31, 6.064], [1.594, 5.713, 11.611], [9.252, 3.38, 16.815], [4.277, 0.088, 10.189], [9.83, 2.774, 5.761], [2.514, 5.866, 5.887], [5.71, 3.415, 8.235], [2.193, 4.169, 11.657], [1.976, 2.574, 11.981], [7.04, 8.724, 6.061], [0.084, 3.19, 17.763], [2.274, 10.244, 14.193], [8.46, 1.379, 8.242], [5.596, 3.761, 9.811], [0.616, 2.368, 12.769], [4.424, 7.41, 6.807], [1.136, 10.302, 15.408], [5.634, 8.903, 5.257], [6.392, 6.776, 10.674], [8.162, 2.961, 11.47], [9.16, 6.843, 7.6], [8.917, 5.226, 5.549], [3.468, 1.491, 9.842], [7.759, 7.201, 9.831], [3.354, 1.25, 6.738], [6.888, 8.104, 7.582], [10.264, 10.354, 14.554], [7.098, 3.296, 5.965], [4.581, 2.198, 6.226], [8.854, 0.055, 7.392], [6.433, 1.472, 16.148], [3.606, 3.734, 15.574], [1.863, 7.658, 7.684], [9.077, 8.132, 12.801], [5.477, 8.13, 10.777], [2.559, 4.971, 15.402], [8.114, 7.74, 5.314], [9.116, 1.478, 23.729], [6.611, 1.363, 18.252], [8.007, 4.949, 20.106], [6.307, 1.476, 23.779], [9.117, 4.98, 23.726], [8.245, 8.461, 20.112], [1.377, 3.227, 21.967], [3.872, 8.477, 23.73], [5.502, 8.613, 19.854], [10.435, 4.773, 19.878], [1.743, 8.446, 18.098], [10.411, 10.225, 23.356], [1.452, 8.792, 16.034], [4.214, 3.271, 19.629], [3.867, 1.483, 23.725], [5.751, 6.917, 18.15], [7.744, 1.478, 22.256], [5.25, 1.408, 19.754], [3.908, 6.726, 21.77], [7.898, 1.505, 20.095], [9.123, 8.479, 23.729], [4.385, 8.652, 15.435], [6.053, 5.55, 15.953], [3.864, 4.98, 23.73], [6.306, 4.976, 23.78], [3.902, 3.234, 21.77], [5.48, 3.571, 15.944], [5.161, 6.727, 23.356], [7.964, 6.516, 16.098], [2.496, 4.978, 22.254], [9.166, 3.215, 19.692], [9.235, 6.528, 19.662], [4.347, 6.728, 19.676], [6.627, 3.228, 21.966], [10.414, 6.727, 23.351], [9.084, 2.719, 15.326], [0.349, 9.798, 18.702], [5.394, 3.077, 17.886], [7.91, 10.184, 18.19], [9.153, 3.226, 21.772], [1.414, 4.86, 18.542], [1.49, 1.359, 18.419], [7.744, 4.978, 22.255], [4.099, 10.191, 19.652], [9.156, 10.226, 21.772], [1.058, 4.978, 23.777], [5.188, 4.95, 19.863], [9.233, 10.336, 19.688], [1.057, 1.476, 23.783], [6.313, 8.479, 23.781], [6.63, 10.226, 21.964], [5.156, 3.228, 23.354], [4.807, 0.419, 14.36], [2.582, 3.14, 18.385], [6.632, 6.729, 21.969], [5.164, 10.226, 23.354], [1.38, 10.228, 21.967], [3.907, 10.224, 21.773], [8.242, 7.184, 18.038], [9.157, 6.729, 21.769], [9.012, 4.959, 16.823], [2.499, 8.478, 22.256], [2.493, 1.478, 22.256], [2.723, 1.325, 20.151], [2.732, 5.181, 20.027], [1.383, 6.729, 21.962], [10.432, 1.575, 19.749], [10.407, 3.226, 23.356], [1.488, 4.77, 14.272], [7.749, 8.478, 22.257], [1.064, 8.476, 23.779], [2.806, 8.453, 20.049], [9.065, 8.095, 15.567], [5.483, 10.112, 17.713], [3.405, 7.177, 17.808], [8.54, 4.286, 12.26], [3.7, 9.461, 12.355], [5.758, 10.007, 15.713], [8.914, 9.201, 14.24], [3.545, 6.298, 15.19], [6.559, 8.233, 16.316], [8.161, 2.745, 17.864], [3.246, 1.819, 12.798], [2.732, 7.971, 14.1], [6.96, 6.456, 12.135], [10.198, 3.944, 13.694], [2.827, 10.264, 18.111], [8.717, 5.8, 14.315], [7.567, 1.767, 14.403], [6.819, 8.494, 18.443], [8.744, 6.3, 12.598], [1.204, 1.012, 16.433], [8.142, 1.792, 12.644], [1.728, 5.367, 16.713], [4.832, 7.11, 16.466]]}, "structure_after_r2SCAN": {"cell_angstrom": [10.5, 10.5, 29.0], "elements": "Si O Si O O O O O O Si O O Si O O O Si O O O Si O O O Si O O O O O Si O Si Si Si Si Si Si O O O O O Si Si O O O Si O O Si O Si Si O O Si O Si O O O O Si O O O O O Si O O Hf O O O O O O O O Hf Hf O Hf O O Hf O O O O O O O O O Hf Hf Hf Hf Hf Hf Hf O Hf O O O O O Hf Hf Hf Hf O O O Hf O O O Hf O O O Hf O O O O O Hf Hf O O O O Hf O Hf O O O O O O O Ti Ti O O O O Yb O Yb O O Ti Ti Ti O O O Ti", "tags": "00101001100001000111111100000101000011100011011011010110011001000110111021122122111211212121211222121211122111121121221122221122221212211212122111111111111111111111111", "positions_angstrom": [[4.132, 8.754, 5.919], [2.688, 8.373, 5.217], [3.653, 0.283, 13.355], [7.721, 10.191, 6.28], [0.656, 6.724, 18.717], [3.812, 10.216, 6.527], [1.936, 1.716, 6.037], [4.334, 2.797, 10.212], [6.562, 3.001, 14.236], [5.612, 3.394, 6.631], [0.353, 2.418, 8.127], [10.269, 0.332, 6.633], [8.254, 7.881, 8.454], [9.336, 2.718, 10.313], [8.756, 3.938, 7.889], [3.432, 5.638, 8.337], [9.342, 2.672, 8.72], [2.116, 1.572, 10.651], [2.51, 6.702, 12.436], [6.807, 3.026, 10.656], [4.181, 9.021, 10.726], [5.688, 5.356, 10.087], [7.455, 10.116, 14.544], [1.572, 6.126, 10.024], [0.407, 1.832, 6.589], [3.043, 1.366, 8.306], [9.001, 9.326, 8.437], [4.945, 4.82, 6.207], [0.233, 7.231, 5.538], [0.101, 5.605, 12.156], [9.237, 6.753, 5.977], [3.193, 8.126, 9.811], [8.638, 3.799, 6.262], [2.546, 6.866, 8.962], [3.883, 5.871, 6.782], [1.753, 7.31, 6.064], [1.646, 5.631, 11.595], [9.33, 3.218, 16.784], [4.323, 0.044, 10.151], [9.83, 2.774, 5.761], [2.514, 5.866, 5.887], [5.71, 3.415, 8.235], [2.242, 4.088, 11.636], [2.032, 2.496, 11.994], [7.04, 8.724, 6.061], [0.166, 3.035, 17.721], [2.42, 10.149, 14.231], [8.46, 1.379, 8.242], [5.618, 3.719, 9.815], [0.674, 2.296, 12.786], [4.424, 7.41, 6.807], [1.244, 10.151, 15.394], [5.634, 8.903, 5.257], [6.419, 6.724, 10.671], [8.189, 2.878, 11.463], [9.16, 6.843, 7.6], [8.917, 5.226, 5.549], [3.5, 1.447, 9.832], [7.769, 7.175, 9.825], [3.354, 1.25, 6.738], [6.888, 8.104, 7.582], [10.402, 10.191, 14.493], [7.098, 3.296, 5.965], [4.581, 2.198, 6.226], [8.854, 0.055, 7.392], [6.526, 1.331, 16.134], [3.753, 3.63, 15.544], [1.863, 7.658, 7.684], [9.147, 8.001, 12.768], [5.504, 8.078, 10.78], [2.691, 4.86, 15.38], [8.114, 7.74, 5.314], [9.2, 1.293, 23.675], [6.682, 1.206, 18.23], [8.093, 4.773, 20.061], [6.391, 1.291, 23.726], [9.201, 4.795, 23.673], [8.316, 8.288, 20.072], [1.461, 3.042, 21.914], [3.956, 8.292, 23.676], [5.574, 8.446, 19.837], [10.509, 4.585, 19.84], [1.831, 8.258, 18.072], [10.495, 10.04, 23.302], [1.566, 8.64, 16.008], [4.294, 3.117, 19.588], [3.951, 1.298, 23.671], [5.868, 6.757, 18.13], [7.828, 1.293, 22.202], [5.311, 1.241, 19.716], [3.992, 6.541, 21.717], [7.971, 1.335, 20.055], [9.206, 8.294, 23.676], [4.524, 8.532, 15.388], [6.162, 5.411, 15.942], [3.948, 4.796, 23.677], [6.39, 4.791, 23.727], [3.986, 3.049, 21.716], [5.606, 3.445, 15.936], [5.245, 6.542, 23.302], [8.072, 6.387, 16.081], [2.579, 4.793, 22.2], [9.236, 3.044, 19.649], [9.333, 6.341, 19.623], [4.442, 6.571, 19.632], [6.711, 3.042, 21.913], [10.498, 6.542, 23.298], [9.168, 2.565, 15.295], [0.434, 9.6, 18.69], [5.483, 2.926, 17.871], [7.998, 10.032, 18.161], [9.237, 3.041, 21.719], [1.491, 4.653, 18.511], [1.572, 1.169, 18.403], [7.828, 4.793, 22.202], [4.181, 10.022, 19.61], [9.24, 10.041, 21.718], [1.141, 4.793, 23.724], [5.262, 4.794, 19.822], [9.321, 10.166, 19.642], [1.14, 1.291, 23.73], [6.397, 8.294, 23.728], [6.714, 10.041, 21.91], [5.24, 3.043, 23.3], [4.946, 0.33, 14.313], [2.657, 2.941, 18.366], [6.716, 6.544, 21.916], [5.248, 10.041, 23.3], [1.464, 10.043, 21.914], [3.99, 10.039, 21.719], [8.363, 7.026, 18.013], [9.24, 6.544, 21.716], [9.095, 4.8, 16.784], [2.583, 8.294, 22.202], [2.577, 1.293, 22.203], [2.79, 1.122, 20.12], [2.817, 4.978, 19.985], [1.467, 6.544, 21.908], [10.493, 1.4, 19.686], [10.491, 3.041, 23.302], [1.591, 4.645, 14.282], [7.832, 8.293, 22.203], [1.147, 8.291, 23.725], [2.88, 8.272, 20.011], [9.188, 7.957, 15.557], [5.568, 9.966, 17.696], [3.526, 7.062, 17.771], [8.573, 4.179, 12.291], [3.763, 9.414, 12.331], [5.874, 9.885, 15.686], [9.02, 9.061, 14.217], [3.653, 6.197, 15.15], [6.681, 8.085, 16.3], [8.238, 2.578, 17.829], [3.303, 1.754, 12.827], [2.863, 7.883, 14.063], [6.994, 6.387, 12.13], [10.273, 3.882, 13.702], [2.9, 10.077, 18.084], [8.792, 5.689, 14.311], [7.653, 1.628, 14.361], [6.931, 8.335, 18.44], [8.781, 6.18, 12.574], [1.256, 0.844, 16.44], [8.171, 1.661, 12.588], [1.899, 5.228, 16.727], [4.955, 6.983, 16.432]]}, "run_times": ["melt and quench of 2 cells with the learned potential PET-MAD, 64 runs (167 atoms): 2,597 to 5,814 s each on 4 vCPUs (AMD EPYC, Intel Xeon).", "r²SCAN relaxation in VASP, 128 runs (167 atoms): 1,083 to 16,173 s each on 16 vCPUs (AMD EPYC, Intel Xeon).", "HSE06 single point in VASP, 4 runs (167 atoms): 1,856 to 2,210 s each on 16 vCPUs (AMD EPYC, Intel Xeon)."]}